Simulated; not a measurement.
{"what": "The passage of one Ag atom through monolayer 1H-WS₂ with O in place of one S of the upper face.", "series": ["Metals through monolayer 1H-WS₂ with O in place of one S of the upper face (the metal changes)", "Ag through openings in monolayer 1H-WS₂ (the opening changes)", "Ag through sheets with O in place of one chalcogen of the upper face (the sheet changes)"], "method": "Plane-wave PAW DFT in our DFT code, with a smooth cutoff about 540 eV, Gaussian smearing of 0.01 eV, a dipole correction and a search for lower electronic states at each minimum and top. Structures, and every value that names no other method, are from r²SCAN+rVV10 on Γ alone, at its own lattice constant. The values of HSE06+rVV10, rev-vdW-DF2, RPBE are single points at those structures, and not their own minima or saddles. HSE06's rVV10 has our DFT code's own fitted damping. RPBE has no dispersion. Each value under energies includes the change that r²SCAN+rVV10 gave on a Γ-centred 3×3 k-mesh. The periodic cell is neutral, with one guest, and the sheet free-standing, with no substrate, metal film or field. Energies are static, with no zero-point or thermal terms, and with collinear spin and no spin–orbit coupling.", "search": "The learned potential PET-MAD-S 1.6 proposed the structures: it dropped the atom on up to ten spots of each face (or of one, where they're alike) and put it at 16 random places in the sheet, all within 2.4 Å of the defect's middle, and relaxed 14 ways through, of which 2 had their minima relaxed in DFT. The minima and tops given here were then relaxed in r²SCAN+rVV10, with every atom free and the cell fixed, the tops by a climbing elastic band. The atom was also dropped into the widest channel in r²SCAN+rVV10 itself. The path is the lowest over all those hops, which may be joined through copies by symmetry. Hops that looked far lower than the highest weren't climbed. No path was tried on which the atom stays behind in place of one of the sheet's, so a lower route may exist. The landings and the path were chosen on the coarser k-mesh. In choosing the deepest minimum, one more within 0.15 eV of the lowest was also compared on the finer one.", "lab_check": "The barriers are unchecked, as we found no measured one for a metal's passage through a known opening. Against related measurements, mostly on supported sheets or bulk crystals, r²SCAN+rVV10 missed two of our marks. Taking a top under the free atom's energy plus 0.3 eV as passable, it gave 4 of 5 reported outcomes (3 of them inferred with DFT's help), but not the only one that was blocked, Au at bilayer silica. For K on graphene it gave a binding 46% (0.46 eV) stronger, and a height just over 7% lower, than those on graphite, against marks of 25% and 7%. It met our marks on 6 bond lengths in graphene's holes (1.2% off on average; 4 are EXAFS fits of N-doped carbon powders) and on adatoms' sites and magnetism (5 of 6 right, but not Co's site).", "known_errors": "The search can miss a lower path or minimum. A second one, with other random starts and twice the effort, moved 5 of 58 random cases' barriers by over 0.1 eV: one down by 0.4 eV (53%), and four up by 8 to 14%. Another learned potential led DFT to a barrier over 0.1 eV lower in 2 of 27 (by 4 to 5%), and to such a deeper minimum in 1 of 28 (by 7% of its binding). Cells about twice as large moved 10 barriers by 0.05 eV on average (1.5% of their mean, but 45% of the smallest), and their binding energies by up to 7%, though the cases that depend most on the k-mesh weren't among them. In 4 cases VASP, on the same structures, differed by up to 0.02 eV in the barrier (at most 8%) and up to 0.13 eV in the binding energy (29% of that one).", "definitions": "A minimum counts if the guest has pulled none of the sheet's atoms from its place and lies within 3.2 Å of the defect's axis, or else only where no other was found. A landing is the lowest such one that an atom dropped from that side relaxed into, which can lie within the sheet, or at which the proposed paths stopped at over 2.1 Å from the middle on that side, if the way from there has the same top. A barrier is the path's top over that landing, so it leaves out the energy to get away again afterwards. The binding energy is the free atom's and the empty sheet's, less that of the deepest minimum that counts, which needn't lie on the path. A height is over the sheet's middle plane, as that lies about the atom. The solid metal is fcc Ag.", "empty_sheet": {"cell": "W27S53O1", "unstrained_lattice_constant_A": 3.17, "faces_are_alike": false, "widest_straight_channel_radius_to_the_nuclei_A": 1.78, "cell_moment_muB": {"r²SCAN+rVV10": 0.0, "HSE06+rVV10": 0.0, "rev-vdW-DF2": 0.0, "RPBE": 0.0}, "highest_filled_and_lowest_empty_level_from_the_upper_vacuum_eV": {"r²SCAN+rVV10": [-5.95, -4.04], "HSE06+rVV10": [-6.23, -3.89]}, "about": "This is the lowest form that was found from starts near the plain cut. One whose atoms have hopped to other sites could be lower.", "largest_move_as_the_opening_relaxed_A": 0.17}, "free_atom_moment_muB": {"r²SCAN+rVV10": 1.0, "HSE06+rVV10": 1.0, "rev-vdW-DF2": 1.0, "RPBE": 1.0}, "energies": {"barrier_from_above_eV": {"r²SCAN+rVV10": 7.11, "HSE06+rVV10": 6.94, "rev-vdW-DF2": 7.24, "RPBE": 7.85}, "barrier_from_below_eV": {"r²SCAN+rVV10": 7.05, "HSE06+rVV10": 6.89, "rev-vdW-DF2": 7.21, "RPBE": 7.89}, "binding_energy_eV": {"r²SCAN+rVV10": 0.75, "HSE06+rVV10": 0.59, "rev-vdW-DF2": 0.58, "RPBE": -0.03}, "top_over_the_free_atom_eV": {"r²SCAN+rVV10": 6.36, "HSE06+rVV10": 6.35, "rev-vdW-DF2": 6.66, "RPBE": 7.88}, "deepest_minimum_over_the_solid_metal_eV": {"r²SCAN+rVV10": 2.42}, "top_over_the_solid_metal_eV": {"r²SCAN+rVV10": 9.53}, "deepest_minimum_over_an_adatom_on_the_perfect_sheet_eV": {"r²SCAN+rVV10": -0.04, "HSE06+rVV10": -0.02, "rev-vdW-DF2": 0.0, "RPBE": 0.06}, "top_over_an_adatom_on_the_perfect_sheet_eV": {"r²SCAN+rVV10": 7.07, "HSE06+rVV10": 6.91, "rev-vdW-DF2": 7.24, "RPBE": 7.91}}, "agreement": {"barrier_from_above": "The 4 functionals span 0.91 eV (13% of r²SCAN+rVV10's value), and agree on the sign.", "binding_energy": "The 4 functionals span 0.78 eV (104% of r²SCAN+rVV10's value), and differ in sign.", "top_over_the_free_atom": "The 4 functionals span 1.53 eV (24% of r²SCAN+rVV10's value), and agree on the sign."}, "rates": {"about": "log₁₀ of the passages a second of an atom at the upper landing, by Arrhenius's law with an assumed, and not calculated, attempt frequency of 10¹³ per second. It leaves out getting away on the far side, and the atom's leaving by easier ways.", "at_100_C": {"r²SCAN+rVV10": -83.0, "HSE06+rVV10": -80.7, "rev-vdW-DF2": -84.8, "RPBE": -93.0, "spread_in_decades": 12.3}, "at_400_C": {"r²SCAN+rVV10": -40.2, "HSE06+rVV10": -39.0, "rev-vdW-DF2": -41.2, "RPBE": -45.8, "spread_in_decades": 6.8}}, "landing_from_above": {"height_A": 3.36, "nearest_neighbours_A": {"O": [2.52], "S": [2.83, 2.83]}, "guest_hirshfeld_moment_muB": 0.53, "guest_bader_charge_e": 0.26, "largest_move_of_a_sheet_atom_A": 0.02, "cell_moment_muB": {"r²SCAN+rVV10": 1.0, "HSE06+rVV10": 1.0, "rev-vdW-DF2": 1.0, "RPBE": 1.0}, "highest_filled_and_lowest_empty_level_from_the_upper_vacuum_eV": {"r²SCAN+rVV10": [-4.46, -3.99], "HSE06+rVV10": [-4.46, -3.82]}}, "landing_from_below": {"height_A": -3.68, "nearest_neighbours_A": {"S": [2.75, 2.76, 2.83]}, "guest_hirshfeld_moment_muB": 0.55, "guest_bader_charge_e": 0.2, "largest_move_of_a_sheet_atom_A": 0.02, "cell_moment_muB": {"r²SCAN+rVV10": 1.0, "HSE06+rVV10": 1.0, "rev-vdW-DF2": 1.0, "RPBE": 1.0}, "highest_filled_and_lowest_empty_level_from_the_upper_vacuum_eV": {"r²SCAN+rVV10": [-4.54, -4.05], "HSE06+rVV10": [-4.57, -3.91]}}, "top_of_the_path": {"height_A": -0.08, "nearest_neighbours_A": {"O": [2.13], "W": [2.4, 2.61, 2.88, 2.95], "S": [2.41, 2.69]}, "guest_hirshfeld_moment_muB": 0.06, "guest_bader_charge_e": 0.22, "sheet_bonds_opened": ["O–W from 2.06 to 4.22 Å", "S–W from 2.41 to 4.38 Å"], "sheet_bonds_made": ["S–W from 4.07 to 2.51 Å", "S–W from 4.02 to 2.50 Å"], "largest_move_of_a_sheet_atom_A": 1.65, "cell_moment_muB": {"r²SCAN+rVV10": 1.0, "HSE06+rVV10": 1.0, "rev-vdW-DF2": 1.0, "RPBE": 1.0}, "highest_filled_and_lowest_empty_level_from_the_upper_vacuum_eV": {"r²SCAN+rVV10": [-5.29, -4.86], "HSE06+rVV10": [-5.57, -4.73]}, "energy_of_bending_the_sheet_alone_eV": 8.05}, "path": {"about": "From above to below, in r²SCAN+rVV10, without the finer mesh. Energies count from the landing from above, and the images' include the smearing's entropy.", "steps": [{"minimum_eV": 0.0, "height_A": 3.36, "nearest_neighbours_A": {"O": [2.52], "S": [2.83, 2.83]}}, {"hop": "climbed", "top_eV": 7.03, "images_height_A": [3.36, 2.95, 2.03, 1.08, -0.08, -1.55, -2.56, -3.55, -3.66], "images_eV": [0.0, 0.5, 4.24, 6.4, 7.03, 6.06, 3.31, 0.15, 0.04], "images_cell_moment_muB": [1.0, 1.0, 1.0, 1.0, 1.0, 1.0, 1.0, 1.0, 1.0]}, {"minimum_eV": 0.04, "height_A": -3.66, "nearest_neighbours_A": {"S": [2.77, 2.78, 2.78]}}, {"hop": "not climbed, as it looked far lower than the highest"}, {"minimum_eV": 0.07, "height_A": -3.68, "nearest_neighbours_A": {"S": [2.75, 2.76, 2.83]}}], "crosses_this_far_from_the_axis_A": 1.1, "higher_paths_tops_eV": [7.39]}, "structures": {"about": "Cartesian positions in Å, from r²SCAN+rVV10, of the guest and of 24 of the sheet's atoms about its way.", "cell": [[14.265, 8.236, 0.0], [-14.265, 8.236, 0.0], [0.0, 0.0, 17.0]], "empty": ["W 3.15 -1.82 -0.02", "W 1.52 0.88 -0.08", "S 3.10 0.01 1.53", "S 3.17 0.01 -1.59", "S -4.74 2.74 1.57", "W -1.52 0.88 -0.08", "O 0.00 0.00 1.01", "S 0.00 0.00 -1.73", "W -3.16 3.64 0.00", "S -1.55 2.68 1.53", "S -1.60 2.74 -1.59", "W 0.00 3.64 -0.02", "S 1.55 2.68 1.53", "S 1.60 2.74 -1.59", "W 3.16 3.64 0.00", "W -3.15 -1.82 -0.02", "S -1.54 -2.68 1.53", "S -1.57 -2.75 -1.59", "W 0.00 -1.76 -0.08", "S 1.54 -2.68 1.53", "S 1.57 -2.75 -1.59", "W -4.74 0.92 0.00", "S -3.10 0.01 1.53", "S -3.17 0.01 -1.59"], "landing_from_above": ["Ag 0.00 1.06 3.30", "W 3.15 -1.82 -0.02", "W 1.53 0.88 -0.09", "S 3.09 0.01 1.53", "S 3.17 0.01 -1.60", "S -4.74 2.74 1.57", "W -1.53 0.88 -0.09", "O 0.00 0.00 1.02", "S 0.00 0.00 -1.73", "W -3.16 3.65 0.00", "S -1.54 2.66 1.55", "S -1.59 2.74 -1.59", "W 0.00 3.64 -0.01", "S 1.54 2.66 1.55", "S 1.59 2.74 -1.59", "W 3.16 3.65 0.00", "W -3.15 -1.82 -0.02", "S -1.54 -2.68 1.53", "S -1.57 -2.75 -1.59", "W 0.00 -1.76 -0.08", "S 1.54 -2.68 1.53", "S 1.57 -2.75 -1.59", "W -4.74 0.92 0.00", "S -3.09 0.01 1.53", "S -3.17 0.01 -1.60"], "landing_from_below": ["Ag 0.00 2.02 -3.73", "W 3.15 -1.82 -0.02", "W 1.52 0.88 -0.09", "S 3.09 0.01 1.53", "S 3.17 0.01 -1.60", "S -4.74 2.74 1.57", "W -1.52 0.88 -0.09", "O 0.00 0.00 1.00", "S 0.00 0.00 -1.75", "W -3.16 3.65 0.01", "S -1.55 2.68 1.53", "S -1.59 2.74 -1.60", "W 0.00 3.64 -0.03", "S 1.55 2.68 1.53", "S 1.59 2.74 -1.60", "W 3.16 3.65 0.01", "W -3.15 -1.82 -0.02", "S -1.54 -2.69 1.54", "S -1.57 -2.76 -1.59", "W 0.00 -1.76 -0.07", "S 1.54 -2.69 1.54", "S 1.57 -2.76 -1.59", "W -4.74 0.92 0.00", "S -3.09 0.01 1.53", "S -3.17 0.01 -1.60"], "top_of_the_path": ["Ag -0.72 0.88 -0.13", "W 3.33 -1.90 -0.06", "W 1.89 0.72 -0.13", "S 3.35 -0.10 1.54", "S 3.47 -0.10 -1.67", "S -4.69 2.69 1.51", "W -3.00 1.60 -0.01", "O 0.62 -0.27 1.07", "S 0.51 -0.23 -1.88", "W -3.13 4.08 0.01", "S -1.62 2.88 1.56", "S -1.66 2.93 -1.59", "W 0.02 3.73 -0.02", "S 1.57 2.59 1.48", "S 1.62 2.69 -1.57", "W 3.17 3.60 -0.01", "W -3.21 -1.78 0.00", "S -1.47 -2.56 1.51", "S -1.54 -2.64 -1.56", "W 0.23 -1.84 -0.10", "S 1.72 -2.77 1.52", "S 1.74 -2.86 -1.62", "W -5.24 0.64 0.02", "S -3.49 -0.05 1.62", "S -3.53 -0.06 -1.62"]}, "run_times": ["relaxation with r²SCAN+rVV10 in our DFT code (3 atoms): 5 s on 8 vCPUs (AMD EPYC).", "starting structures, relaxed by the learned potential PET-MAD-S 1.6 (81 atoms): 51 s on 4 vCPUs (AMD EPYC).", "r²SCAN+rVV10 relaxations in our DFT code, with searches for lower electronic states, 12 runs (81 to 82 atoms): 87 to 474 s each on 16 vCPUs (AMD EPYC).", "a search for resting places and paths, by the learned potential PET-MAD-S 1.6 (82 atoms): 1,444 s on 8 vCPUs (AMD EPYC).", "r²SCAN+rVV10 climbing elastic band in our DFT code, with a search for lower electronic states at its top, 2 runs (82 atoms): 1,942 to 2,537 s each on 16 vCPUs (AMD EPYC).", "single points in our DFT code, with searches for lower electronic states, by r²SCAN+rVV10, rev-vdW-DF2, RPBE, 6 runs (1 to 82 atoms): 50 to 809 s each on 16 vCPUs (AMD EPYC, AMD EPYC 9755).", "HSE06+rVV10 single point in our DFT code, started from r²SCAN+rVV10's, with searches for lower electronic states, 5 runs (1 to 82 atoms): 18 to 45 s each on one H200.", "single points in our DFT code, with searches for lower electronic states, by r²SCAN+rVV10 (81 atoms): 220 s on 16 vCPUs (AMD EPYC).", "r²SCAN+rVV10 relaxation of the solid metal in our DFT code (1 atoms): 17 s on 8 vCPUs (AMD EPYC)."]}